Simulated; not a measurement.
{"formula": "La2Pd2Al", "space_group": "P4/mbm", "property": "electric field gradients and quadrupole couplings", "method": {"name": "r²SCAN", "program": "our DFT code", "known_error": "In our tests on 74 crystals, 83 quadrupole couplings of various elements lay typically 10% from the measured ones, and within 25% four times in five, though small ones can be far off."}, "notes": ["The gradients are for atoms at rest. Vzz is the tensor's principal value of largest size. A coupling is the size of eQVzz/h, for the isotope's tabulated quadrupole moment Q (Stone, IAEA, INDC(NDS)-0833, 2021).", "The gradient at Pd is what is left of large parts that cancel. In our repeats of gradients over 0.3 × 10²¹ V/m² that passed our other checks, our DFT code's and VASP's sizes differed by over a quarter at 3 of 36 sites of Pd and 12 of 55 of Pt."], "caution": "Some of these results are doubtful; see the notes after them.", "structure": {"cell": {"a": 7.673, "c": 4.053}, "sites": [["La", "4g", 0.1782, 0.6782, 0], ["Pd", "4h", 0.3683, 0.8683, 0.5], ["Al", "2b", 0, 0, 0.5]], "relaxed_in": "r²SCAN", "starting_structure": "a calculated one from the Alexandria database"}, "values": {"sites": {"La": {"Vzz_1e21_V_per_m2": 5.84, "asymmetry": 0.86, "isotope": "139La", "quadrupole_coupling_size_MHz": 29.1, "highest_NQR_line_MHz": 5.74}, "Pd": {"Vzz_1e21_V_per_m2": 13.0, "asymmetry": 0.78, "isotope": "105Pd", "quadrupole_coupling_size_MHz": 207, "highest_NQR_line_MHz": 56.7}, "Al": {"Vzz_1e21_V_per_m2": 1.03, "asymmetry": 0.0, "Vzz_axis": "along c", "isotope": "27Al", "quadrupole_coupling_size_MHz": 3.65, "highest_NQR_line_MHz": 1.1}}}, "ground_state": {"method": "r²SCAN", "program": "our DFT code", "energy_above_hull_meV_per_atom": 55, "magnetic_order": "none"}, "notes_on_the_results": {"notes": ["By Löwdin's projections, Al's p orbital along the axis of Vzz holds 0.69 electrons, and the two across it 0.77 each on average. These counts move charge from anions to cations, so they compare only between sites with like neighbours, and to about 0.03 electron. In our tests an imbalance of under 0.2 electron followed the gradient poorly.", "At La and Pd, a coarser mesh of k-points may change the gradient by up to a quarter, or by 0.04 × 10²¹ V/m² where it is small.", "Where the asymmetry is near 1, Vzz's sign and axis say little.", "The remaining notes are on the crystal's structure and ground state.", "Another structure of this formula, one from Alexandria in space group C2/c, lies 39 meV per atom below the crystal."]}, "run_times": {"this_property": ["Our DFT code, r²SCAN single point with electric field gradients, 2 runs (10 atoms): 10 s (784 k-points) and 20 s (1,620 k-points) on 16 vCPUs (Intel Xeon).", "Our DFT code, r²SCAN single point (10 atoms, 384 k-points): 27 s on 4 vCPUs (Intel Xeon).", "Together these used 9.8 vCPU-minutes."]}}